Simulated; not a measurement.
{"formula": "BaGeP2", "space_group": "I-42d", "property": "phonon spectrum", "method": {"name": "harmonic phonons by finite displacements in r²SCAN+rVV10", "program": "The DFT code for the forces and phonopy 4.13 for the dynamical matrices, with our own scripts for the force constants, their interpolation and the sums", "known_error": "In our tests of r²SCAN on insulators without moments, the highest optical frequency at Γ, without any longitudinal shift, was typically 1.3% from the measured one (91 crystals) and the entropy at 298 K 1.2% (62), with nine in ten within about 6 and 4%, but one soft polar mode was 30% too low. Those tests had phonopy's usual interpolation, and not this one, which hasn't been tested against measurement. It's least sure for the softest sound waves, which it can make too stiff or too soft, and so for the displacements, above all in layers, chains or molecules."}, "notes": ["The force constants are from frozen waves at 4 distinct wavevectors, on a superlattice that is at least 12 Å across.", "The LO–TO splitting is from Born charges and ε∞ found by perturbation theory with r²SCAN.", "The optical frequencies at Γ are without the shift of the longitudinal modes.", "The sums over the modes are given whether or not the crystal survives to each temperature, and leave out anharmonicity and thermal expansion.", "An instability between the calculated wavevectors could be missed, as could a weak one to a uniform strain.", "The Debye temperature is that of a Debye spectrum with the same mean frequency, and can lie far from the usual one, which rests on the sound waves.", "Wavevectors q are in the reciprocal axes of the conventional cell."], "caution": "The crystal's structure or ground state is in some doubt; see the notes after the results.", "structure": {"cell": {"a": 7.202, "c": 7.881}, "sites": [["Ba", "4a", 0, 0, 0], ["Ge", "4b", 0, 0, 0.5], ["P", "8d", 0.3458, 0.25, 0.125]], "relaxed_in": "r²SCAN+rVV10", "starting_structure": "a calculated one from the Alexandria database"}, "values": {"has_imaginary_modes": false, "highest_frequency_cm-1": 392, "optical_frequencies_at_gamma_cm-1": [71, 82, 82, 85, 98, 98, 138, 140, 140, 164, 164, 166, 185, 271, 329, 329, 340, 345, 355, 377, 377], "highest_longitudinal_frequency_at_gamma_cm-1": 392, "frequencies_at_zone_boundary_cm-1": {"q = (0, 0, 1)": [29, 29, 61, 61, 81, 81, 88, 88, 133, 133, 135, 135, 175, 175, 179, 179, 304, 304, 346, 346, 359, 359, 368, 368], "q = (1/2, 1/2, 0)": [52, 52, 67, 67, 76, 76, 97, 97, 130, 130, 140, 140, 159, 159, 182, 182, 299, 299, 338, 338, 363, 363, 376, 376], "q = (1/2, 0, 1/2)": [54, 60, 64, 73, 74, 87, 89, 99, 120, 135, 135, 138, 153, 168, 180, 183, 283, 320, 329, 343, 354, 371, 373, 378]}, "dispersion_cm-1": {"(ζ, 0, 0)": {"ζ = 0": [0, 0, 0, 71, 82, 82, 85, 98, 99, 138, 140, 149, 164, 166, 176, 185, 271, 329, 340, 345, 353, 355, 377, 392], "ζ = 1/4*": [25, 29, 57, 69, 81, 89, 89, 96, 98, 130, 141, 148, 162, 170, 174, 186, 275, 321, 338, 347, 351, 361, 376, 390], "ζ = 1/2*": [41, 47, 62, 75, 87, 87, 94, 94, 115, 125, 133, 149, 158, 168, 172, 186, 287, 312, 335, 348, 350, 368, 374, 382], "ζ = 3/4*": [39, 52, 56, 61, 84, 86, 86, 91, 125, 132, 137, 146, 161, 171, 174, 185, 301, 306, 338, 346, 355, 369, 369, 371], "ζ = 1": [29, 29, 61, 61, 81, 81, 88, 88, 133, 133, 135, 135, 175, 175, 179, 179, 304, 304, 346, 346, 359, 359, 368, 368]}, "(ζ, ζ, 0)": {"ζ = 0": [0, 0, 0, 71, 82, 82, 85, 98, 99, 138, 140, 149, 164, 166, 176, 185, 271, 329, 340, 345, 353, 355, 377, 392], "ζ = 1/8*": [20, 23, 40, 69, 81, 86, 88, 97, 98, 133, 143, 148, 162, 164, 178, 185, 273, 326, 339, 344, 354, 358, 376, 391], "ζ = 1/4*": [36, 42, 67, 71, 81, 87, 90, 95, 99, 132, 144, 146, 158, 162, 181, 185, 278, 319, 336, 342, 357, 364, 373, 387], "ζ = 3/8*": [46, 53, 69, 72, 77, 79, 94, 99, 112, 136, 140, 143, 156, 161, 182, 183, 287, 310, 336, 340, 360, 367, 371, 382], "ζ = 1/2": [52, 52, 67, 67, 76, 76, 97, 97, 130, 130, 140, 140, 159, 159, 182, 182, 299, 299, 338, 338, 363, 363, 376, 376]}, "(0, 0, ζ)": {"ζ = 0": [0, 0, 0, 71, 82, 82, 94, 98, 98, 138, 140, 140, 164, 164, 185, 199, 271, 329, 329, 340, 352, 355, 377, 377], "ζ = 1/4*": [24, 24, 38, 71, 79, 79, 92, 97, 97, 138, 138, 140, 167, 167, 182, 197, 273, 331, 331, 337, 352, 356, 376, 376], "ζ = 1/2*": [40, 40, 65, 69, 73, 73, 92, 96, 96, 135, 135, 147, 174, 174, 174, 192, 280, 328, 337, 337, 354, 358, 374, 374], "ζ = 3/4*": [37, 37, 64, 64, 76, 76, 92, 92, 114, 133, 133, 148, 169, 178, 178, 184, 291, 317, 343, 343, 357, 360, 370, 370], "ζ = 1": [29, 29, 61, 61, 81, 81, 88, 88, 133, 133, 135, 135, 175, 175, 179, 179, 304, 304, 346, 346, 359, 359, 368, 368]}}, "density_of_states": {"bin_width_cm-1": 20, "percent_of_modes": [0, 1, 8, 11, 14, 2, 9, 9, 7, 6, 0, 0, 0, 1, 3, 3, 7, 6, 12, 1]}, "mean_frequency_cm-1": 189, "mean_frequency_by_element_cm-1": {"Ba": 80, "Ge": 183, "P": 247}, "debye_temperature_of_the_mean_frequency_K": 363, "widest_gap_cm-1": 72, "branch_groups": [{"branches": 16, "range_cm-1": [0, 199], "kinetic_energy_percent": {"Ba": 37, "P": 34, "Ge": 29}}, {"branches": 8, "range_cm-1": [271, 392], "kinetic_energy_percent": {"P": 82, "Ge": 18}}], "zero_point_energy_meV_per_atom": 35.2, "vibrational_free_energy_meV_per_atom": {"50 K": 34, "100 K": 30, "200 K": 10, "298 K": -20, "600 K": -154, "1000 K": -390}, "vibrational_entropy_J_per_K_mol_atoms": {"50 K": 4.6, "100 K": 12.5, "200 K": 24.9, "298 K": 33.7, "600 K": 50.3, "1000 K": 62.8}, "isochoric_heat_capacity_J_per_K_mol_atoms": {"50 K": 8.1, "100 K": 14.7, "200 K": 20.8, "298 K": 22.8, "600 K": 24.4, "1000 K": 24.7}, "isochoric_specific_heat_at_298_K_J_per_g_K": 0.336, "mean_on_site_force_constant_N_per_m": {"Ba": 62, "Ge": 187, "P": 134}, "rms_displacement_along_one_axis_at_298_K_Å": {"Ba": 0.112, "Ge": 0.091, "P": 0.108}, "rms_displacement_along_one_axis_at_0_K_Å": {"Ba": 0.042, "Ge": 0.042, "P": 0.055}, "rms_displacement_by_axis_at_298_K_Å": {"Ba": {"c": 0.127, "perpendicular to c": 0.104}, "Ge": {"c": 0.094, "perpendicular to c": 0.09}, "P": {"c": 0.134, "perpendicular to c": 0.093}}}, "ground_state": {"method": "r²SCAN+rVV10", "program": "dft", "energy_above_hull_meV_per_atom": 59, "magnetic_order": "none"}, "notes_on_the_results": {"notes": ["For the interpolation, each force constant, apart from the dipoles' part, which is summed by Ewald's method, is shared among its pair's periodic images, with weights that fall as the seventh power of their distance, and the shares are then adjusted to meet Born and Huang's conditions of rotational invariance and zero stress. That leaves the modes at the superlattice's own wavevectors as they were calculated.", "The zone's boundary is listed only where a wave doubles the cell. The softest mode there has 56% of its kinetic energy on Ba and 35% on P. P moves furthest.", "The dispersion's lines are in the reciprocal axes of the conventional cell, and run from Γ up to the wave that doubles the primitive cell. A point with * is interpolated, which is least sure for the lowest branches, and can make a real mode imaginary, or an imaginary one real. At ζ = 0 the longitudinal modes have their shift for that direction.", "The remaining notes are on the crystal's structure and ground state.", "At its size, the gap in r²SCAN+rVV10 is typically 20 to 40% too narrow, by our tests, and can be under half the real one."]}, "run_times": {"this_property": ["r²SCAN+rVV10 single point (8 atoms, 256 k-points): 21 s on 4 vCPUs (Intel Xeon).", "r²SCAN+rVV10 single point, 30 runs: from 13 s (8 atoms, 256 k-points) to 47 s (16 atoms, 128 k-points) on 16 vCPUs, summing to 13 min.", "r²SCAN DFPT permittivity and Born charges with their ground state (8 atoms, 5×5×5 k-mesh, further k-points of its own for the field's response): 41 s on 16 vCPUs (Intel Xeon).", "phonopy, phonon spectrum and thermal properties from given force constants (8 atoms): 3 s on 4 vCPUs (AMD EPYC).", "phonopy, phonon spectrum and thermal properties from given force constants (8 atoms): 5 s on 1 vCPU (Intel Xeon).", "phonopy, phonon density of states from given force constants (8 atoms): 1 s on 1 vCPU (Intel Xeon).", "phonopy, phonon dispersion from given force constants (8 atoms): 1 s on 1 vCPU (Intel Xeon).", "Together these used 3.7 vCPU-hours."]}}